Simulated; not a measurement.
{"film": "amorphous InGaZnO₄", "defect": "one H in an oxygen vacancy", "method": "Plane-wave PAW DFT in VASP 6.6.1, with the potentials In_d, Ga_d_GW, Zn, O and H, at 450 eV, in a periodic amorphous cell of about 72 metal atoms, made self-consistent at the one k-point (¼, ¼, ¼). Each run begins with a rough one in PBEsol, which in a charged cell gives a BRMIX warning, as it starts from neutral atoms. Every run is a single point at a structure that r²SCAN relaxed in our DFT code, in a cell that a learned potential had quenched. A defect's structure is a minimum from a search about one site. It needn't be the lowest there, nor its charge the stable one. The cell has one defect for about 100 O, and a uniform background cancels any charge. Its O are matched to the perfect film's by the least movement, which also names any vacant site, and a distance from the defect is from the nearest of that site and its H. r²SCAN and LAK are meta-GGAs, and HSE06 is a screened hybrid. A shift is a core electron's binding energy, as XPS sees it, less its element's mean in the perfect cell. An initial-state shift has no hole, and is that of the depth of r²SCAN's 1s level, for the metals too. A shift with the hole comes from the cost in total energy of taking an electron from one atom's O 1s, In 3d, Ga 2p or Zn 2p shell and out of the cell, while the valence electrons relax, without spin, and the atoms and the other core electrons are held. That cost less the 1s level's depth is set against its mean over eight O, or two atoms of that metal, drawn at random from the perfect cell, and the difference is added to the initial-state shift. A defect's cell is aligned with the perfect one on the levels of the half of the atoms that lie furthest from the defect. The atoms described are any hydroxyl's O, the nearest metal to any H on metal and, where electrons are trapped, the nearby metal or pair of metals whose spheres gain most s electrons in r²SCAN. Beside an H, those must also match the metals that hold the electrons in our DFT code. If that leaves no O or no metal, the most changed one is added, which is that within 4 Å whose 1s level the defect moves most, up or down. In, Ga and Zn count as bonded to O within 2.65, 2.35 and 2.5 Å, and to H within 2.45, 2.2 and 2.25, and H to O within 1.3.", "film's_making": "The film is modelled by 8 cubic, periodic and stoichiometric cells of 168 atoms, with no surface and no hydrogen of their own. A learned potential cooled each from a melt, at 10 K/ps from 1,900 to 700 K, at no pressure. r²SCAN relaxed the cells to zero pressure, though a cube keeps a shear stress of about 1 GPa, and aged them: it put a vacancy (neutral, and +2) or a proton at each O, or a hydride beside each metal atom, relaxed, undid that and relaxed again, and kept any form that was over 0.04 eV lower with no O–O or metal–metal bond. A wider search can still find lower ones. A sputtered or ALD film isn't made so, and its structure may differ.", "known_errors": "An initial-state shift can have the wrong sign beside a defect: in our first 450 or so defects, r²SCAN's hole added 0.4 to 1.0 eV at a hydroxyl, and took 0.3 to 1.0 eV from a metal with trapped electrons, 0.2 ± 0.1 from a hydride's metal and 0.1 ± 0.2 from an O beside a vacancy. Beside a charged defect that was alone, with no free carriers, the shifts would be roughly 0.2 eV higher for each positive charge and lower for each negative one, which can be 100% of them, and that isn't added. The few drawn atoms leave the zero of the shifts with a hole unsure by about 0.04 eV, or 8% of a shift of 0.5 eV. In five defects' cells, a cutoff of 600 eV or four k-points moved r²SCAN's shifts by at most 0.01 eV, or 2% of their mean size. Between gases, such shifts were within about 5% of those of PySCF with all electrons, though each metal had only two or three gases. No larger cell was tried, and no second code has repeated a film.", "lab_check": "Against hydroxyls' measured O 1s shifts in eight crystalline hydroxides and oxyhydroxides, r²SCAN's were 14% (0.16 eV) off on average, mostly too small, which passes our bar of 25%. LAK's and HSE06's were 12% off. In amorphous InGaZnO₄, ZnGa₂O₄ and ZnAl₂O₄, seven separations of O 1s from a metal's line, less the same in that metal's own oxide, were 92% (0.23 eV) off in r²SCAN, which misses that bar, though the sources themselves scatter by 0.1 to 0.3 eV. The shifts of metal–metal bonds in GaSe and InSe had the right sign and were 33% too small, but are too few for a test. No shift at a vacancy or a hydride was checked.", "series": "XPS shifts: single H atoms in oxygen vacancies in amorphous InGaZnO₄", "cell": {"name": "cell 7, site 105, from a later search", "atoms_with_no_defect": "In24 Ga24 Zn24 O96", "side_Å": 12.85, "film's_density_g/cm³": 5.84}, "charge": "−1", "hydrogen_is": "H on metal", "metals_about_the_vacant_site_in_the_perfect_film": "In2Zn", "atoms_within_4_Å_of_the_defect_or_described_below,_by_their_numbers_in_this_cell,_xyz_in_Å": "the vacant site: -0.03 -0.99 1.17; H 167: 0.00 0.00 0.00; Ga 29: 0.81 0.33 -1.42; In 20: -0.71 -2.36 2.04; Zn 48: -1.72 0.20 0.40; In 5: 0.89 0.04 2.41; O 149: -1.94 -2.01 0.21; O 84: -0.42 -0.89 -2.23; O 120: -0.79 1.34 1.94; O 162: 2.01 1.20 0.96; O 132: 2.35 -0.65 -1.05; O 143: 0.61 2.19 -1.38; O 101: 0.68 -3.12 -0.31; O 124: -2.18 0.95 -1.31; Zn 57: 0.12 2.63 0.68; Ga 28: -0.77 -2.39 -1.19; Zn 52: 2.53 -2.45 -0.06; O 163: 2.16 -1.35 3.61; O 78: -2.38 -1.93 3.49; O 119: 0.49 -3.91 2.93; Ga 25: 3.53 0.34 0.22; O 109: -3.40 0.16 1.32; Ga 24: -2.04 0.09 -2.95; O 157: 1.71 0.36 -3.41; O 138: -1.50 3.54 0.05; In 19: -1.69 2.89 -1.93; O 73: 3.85 -1.24 1.15", "about_this_form": ["This form is a minimum in r²SCAN, but not in HSE06. Relaxing it in HSE06 in our DFT code led to another structure, with a move of 0.5 Å. All values here, HSE06's included, are at r²SCAN's structure.", "In r²SCAN this form's highest filled level lies over the conduction edge or within 0.3 eV of it, so in a larger cell the band may take its electrons.", "Its H is bonded as at charge +1, and metals nearby trap the two further electrons. Except in Ga-rich films with no In, such forms nearly always lie over their site's form at +1 in HSE06, even with the Fermi level at the conduction edge."], "atoms": [{"line": "O 1s of atom 157", "is": "the most changed O within 4 Å", "neighbours_(and_how_many_O_each_metal_has)": "Zn at 2.01 Å (4 O), In at 2.12 Å (5 O), In at 2.15 Å (5 O), Ga at 2.19 Å (4 O)", "from_the_defect_Å": 3.83, "in_the_perfect_film": "Ga at 1.93 Å (4 O), Zn at 2.05 Å (4 O), In at 2.13 Å (5 O), In at 2.20 Å (5 O)", "moved_from_there_Å": 0.09, "initial-state_shift_in_r²SCAN_eV": 0.01, "of_which_the_change_from_the_perfect_film_eV": -0.44, "shift_with_the_hole_eV": {"r²SCAN": -0.23, "LAK": -0.26, "HSE06": -0.22}}, {"line": "Ga 2p of atom 29", "is": "the nearest metal to an H on metal", "neighbours": "O at 1.86, 1.87, 1.91 and 2.19 Å; H at 1.66 Å; nearest metal Zn at 3.03 Å", "from_the_defect_Å": 1.66, "in_the_perfect_film": "O at 1.83, 1.83, 1.86 and 1.93 Å; nearest metal Zn at 2.88 Å", "moved_from_there_Å": 0.34, "initial-state_shift_in_r²SCAN_eV": 0.14, "of_which_the_change_from_the_perfect_film_eV": -0.42, "shift_with_the_hole_eV": {"r²SCAN": -0.08, "LAK": -0.05, "HSE06": -0.1}}, {"line": "In 3d of atom 20", "is": "a metal with a share of the trapped electrons", "neighbours": "O at 2.16, 2.24, 2.25 and 2.54 Å; nearest metal In at 2.90 Å", "from_the_defect_Å": 1.76, "in_the_perfect_film": "O at 2.06, 2.10, 2.15, 2.20 and 2.26 Å; nearest metal Zn at 3.02 Å", "moved_from_there_Å": 0.46, "s_electrons_gained_in_r²SCAN": 0.14, "initial-state_shift_in_r²SCAN_eV": 0.3, "of_which_the_change_from_the_perfect_film_eV": 0.33, "shift_with_the_hole_eV": {"r²SCAN": -0.34, "LAK": -0.3, "HSE06": -0.41}}, {"line": "In 3d of atom 5", "is": "a metal with a share of the trapped electrons", "neighbours": "O at 2.17, 2.18, 2.23 and 2.28 Å; nearest metal In at 2.90 Å", "from_the_defect_Å": 1.86, "in_the_perfect_film": "O at 2.06, 2.12, 2.14, 2.14 and 2.17 Å; nearest metal Zn at 3.09 Å", "moved_from_there_Å": 0.29, "s_electrons_gained_in_r²SCAN": 0.09, "initial-state_shift_in_r²SCAN_eV": 0.18, "of_which_the_change_from_the_perfect_film_eV": 0.46, "shift_with_the_hole_eV": {"r²SCAN": -0.41, "LAK": -0.42, "HSE06": -0.49}}], "other_atoms_within_4_Å": {"columns": "the atom (and its neighbours), its distance from the defect in Å, its initial-state shift in r²SCAN, and the change in that from the perfect film, in eV", "rows": ["Zn 48 (4 O and 1 H, was 5 O) 1.77 -0.22 0.28", "O 149 (InGaZn2) 2.37 0.33 0.32", "O 84 (Ga3Zn) 2.43 0.26 -0.35", "O 120 (In2Zn2) 2.48 -0.17 0.13", "O 162 (In2GaZn) 2.53 -0.28 0.02", "O 132 (InGa2Zn) 2.65 0.04 -0.23", "O 143 (InGa2Zn) 2.66 0.25 -0.30", "O 101 (InGaZn) 2.69 0.23 0.18", "O 124 (InGaZn) 2.72 -0.98 -0.10", "Zn 57 (5 O) 2.72 0.01 -0.04", "Ga 28 (4 O) 2.78 0.00 0.08", "Zn 52 (5 O) 3.20 -0.21 0.02", "O 163 (In3Zn) 3.30 -0.29 -0.26", "O 78 (InGaZn2) 3.43 -0.10 -0.08", "O 119 (InGaZn2) 3.46 -0.30 -0.25", "Ga 25 (5 O) 3.56 -0.28 -0.03", "O 109 (GaZn2, was InGaZn2) 3.56 -0.60 -0.10", "Ga 24 (5 O) 3.59 -0.28 -0.11", "O 138 (In2Zn) 3.84 -0.68 -0.06", "In 19 (6 O) 3.87 -0.45 0.05", "O 73 (In2GaZn) 3.89 -0.38 -0.05"]}, "initial-state_shifts_in_r²SCAN_of_the_cell's_95_O": {"mean_change_from_the_perfect_film_of_the_15_within_4_Å_eV": -0.1, "greatest_eV": {"here": 0.79, "at_the_same_sites_in_the_perfect_film": 0.81}, "number_over_+0.8_eV": {"here": 0, "at_the_same_sites_in_the_perfect_film": 1}}, "rough_addition_to_the_shifts_beside_the_defect_if_it_were_alone,_with_no_background_or_free_carriers,_as_a_point_charge_in_the_film's_calculated_static_permittivity_eV": -0.2, "mean_seconds_for_one_hole_on_16_vCPUs,_with_the_last_two_starting_from_r²SCAN's_orbitals": {"the start in PBEsol": 240, "r²SCAN": 374, "LAK": 477, "HSE06": 2514}, "run_times": ["r²SCAN ground state, with core levels and field gradients, in VASP, 2 runs (168 atoms): 541 to 671 s each on 16 vCPUs (AMD EPYC, Intel Xeon).", "single points with a core hole in r²SCAN, then LAK, then HSE06, in VASP, 4 runs (168 atoms): 2,561 to 4,656 s each on 16 vCPUs (AMD EPYC, Intel Xeon).", "LAK ground state, with core levels and field gradients, in VASP (168 atoms): 623 s on 16 vCPUs (Intel Xeon).", "HSE06 ground state, with core levels and field gradients, in VASP (168 atoms): 2,963 s on 16 vCPUs (Intel Xeon)."]}